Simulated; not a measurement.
{"formula": "PdO2", "space_group": "Pnnm", "property": "orbital make-up of the electronic states", "method": {"name": "r²SCAN, with Löwdin's projections of the states", "program": "our DFT code", "known_error": "In our tests on 61 crystals, our DFT code and VASP agreed within 0.05 eV on a centre and 1 point on a share nine times in ten, but another choice of orbitals often changes a share by 10 to 60% of itself, and typically moves a centre by 0.1 eV, or by 0.3 for an early metal's d and 0.7 for a metal's p."}, "notes": ["Our DFT code projects the states on free atoms' orbitals, made orthogonal by Löwdin's method, and our own script averages over energy, so counts and shares are approximate.", "A shell's centre is the mean energy of the middle 80% of its filled states, over all its element's atoms, and its marks are the means around their 10% and 90% points. Its count includes its share of the bonds, so a formally empty shell has one too.", "What a shell has below the lowest energy that is counted, as in the 2s bands of N, O and F, is left out, so its count can be short.", "Energies are from the valence-band top, and states are counted down to −12 eV. A shell may have gaps between its marks, so its centre is a mean and needn't be a level. Weight in a distant band can pull a mark far out, and the centre too.", "The shares of the highest filled and the lowest empty state are means over any states that are degenerate with them. Those within 0.3 eV can differ, since a flatter band nearby can outweigh that state.", "The rest of the states lies in shells that aren't named, such as most elements' outer s, or in no orbital, as between the atoms. Most metals' empty p shells aren't projected on, so their neighbours' counts and shares take in part of that weight."], "caution": "The crystal's structure or ground state is in some doubt; see the notes after the results.", "structure": {"cell": {"a": 4.499, "b": 4.507, "c": 3.092}, "sites": [["Pd", "2a", 0, 0, 0], ["O", "4g", 0.3599, 0.2576, 0]], "relaxed_in": "r²SCAN", "starting_structure": "a calculated one from the Open Quantum Materials Database"}, "values": {"filled_shells": {"Pd 4d": {"electrons_per_atom": 7.8, "centre_eV": -4.11, "lower_mark_eV": -7.0, "upper_mark_eV": -1.1}, "O 2p": {"electrons_per_atom": 4.8, "centre_eV": -3.64, "lower_mark_eV": -6.9, "upper_mark_eV": -0.7}}, "shares_within_0.3_eV_of_the_valence_band_top_percent": {"O 2p": 65, "Pd 4d": 31, "the rest": 4}, "shares_within_0.3_eV_of_the_conduction_band_bottom_percent": {"Pd 4d": 47, "O 2p": 44, "the rest": 10}, "shares_of_the_highest_filled_state_percent": {"O 2p": 68, "Pd 4d": 29, "the rest": 3}, "shares_of_the_lowest_empty_state_percent": {"Pd 4d": 51, "O 2p": 38, "the rest": 11}}, "ground_state": {"method": "r²SCAN", "program": "our DFT code", "energy_above_hull_meV_per_atom": 0, "magnetic_order": "none"}, "notes_on_the_results": {"notes": ["The remaining notes are on the crystal's structure and ground state.", "In r²SCAN, a gap as narrow as this crystal's is often half the real one, or less."]}, "run_times": {"this_property": ["Our DFT code, r²SCAN single point with density of states (6 atoms, 490 k-points, 2,808-point k-mesh for the density of states): 26 s on 4 vCPUs (AMD EPYC)."]}}